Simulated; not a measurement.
{"material": "amorphous Ca₀.₇Si₀.₃O₁.₃ on GaN", "family": "amorphous insulators on GaN and silicon carbide", "design": {"channel": "GaN", "host": "Ca", "guest": "Si", "share": 0.3, "nitrogen": 0}, "what": "one periodic stack of amorphous Ca₀.₇Si₀.₃O₁.₃ and GaN(0001), with two interfaces", "formula": "Ca35Ga120H18N120O74Si15", "method": "Quenched from the melt with the learned potential PET-MAD, and partly relaxed in r²SCAN with the channel's inner planes held. The barriers use this stack's line-up, HSE06 edges for the channel, and dielectric-dependent PBE0 edges for the vibrating glass. The channel is two mirrored halves, whose backs are capped with hydrogen and face each other across a gap.", "check_against_measurements": {"summary": "Barriers for holes were compared with 18 photoemission values from three groups, mostly of simple oxides on GaN. A change of insulator within one group's values was 0.63 eV off, against 1.03 eV for predicting no change, but among the metal oxides alone it was hardly better than predicting no change. Barriers for electrons failed the same check (1.6 eV off, no better than no change), and oxynitrides, the interface's own dipole and the other properties are unchecked.", "properties": {"barrier for holes": {"bar": "missed, with an error in a change of 0.63 eV, where 0.5 was allowed and predicting no change gives 1.03", "least_change_taken_as_resolved": "0.65 eV"}}, "failed": {"barrier for electrons": "an error in a change of 1.63 eV, against a bar of 0.50 and 1.60 for predicting no change"}}, "known_limit": "Against 12 measured cases on GaN and SiC, ten of this method's conduction edges were within about 0.8 eV, as often high as low. MgO's was about 3 eV too low, and that of an oxide of Al and Ti 1.5 eV too high. So a change in the barrier for electrons between insulators was no better than predicting none.", "caveats": ["By our own rule, a cell is partly crystallised if its cations' strongest Bragg peak is over half a perfect crystal's. Glassy ones have 0.15 to 0.4 of it, and some lie between.", "The hybrid's gaps of these glasses can miss those of real films by about 2 eV either way. Silica's is 9.9 eV against a measured 8.9 (Afanas'ev and Stesmans, 2000), and MgO's barriers on GaN are 2.3 eV for holes and 0.1 for electrons, against a measured 1.2 and 2.8 (Supardan and colleagues, 2019)."], "quench_ps": 13.8, "partly_crystallised": false, "strongest_bragg_peak_of_the_cations": 0.177, "barriers_ev": {"electrons": 2.359, "holes": 0.824}, "r2scan_gap_at_one_k_point_ev": 1.716, "largest_force_left_ev_angstrom": 0.097, "structure_from_learned_potential": {"lattice_angstrom": [[9.567, 5.524, 0.0], [-9.567, 5.524, 0.0], [0.0, 0.0, 49.183]], "sites_fractional": [["Ga", 0.998, 0.4982, 0.5725], ["Ga", 0.1666, 0.835, 0.5713], ["Ga", 0.9968, 0.9966, 0.5697], ["Ga", 0.1662, 0.3297, 0.5693], ["Ga", 0.3258, 0.6617, 0.5698], ["Ga", 0.3282, 0.1611, 0.5704], ["Ga", 0.5029, 0.4931, 0.5721], ["Ga", 0.6597, 0.8269, 0.571], ["Ga", 0.4941, 0.9928, 0.5701], ["Ga", 0.6604, 0.33, 0.5615], ["Ga", 0.8318, 0.6695, 0.5736], ["Ga", 0.8291, 0.1644, 0.5718], ["N", 0.1586, 0.6642, 0.557], ["N", 0.3339, 0.0, 0.5571], ["N", 0.1637, 0.1622, 0.5566], ["N", 0.3355, 0.4955, 0.558], ["N", 0.4957, 0.8294, 0.557], ["N", 0.4914, 0.3246, 0.5557], ["N", 0.6653, 0.6631, 0.5579], ["N", 0.8289, 0.998, 0.5584], ["N", 0.6631, 0.1624, 0.5573], ["N", 0.8294, 0.4992, 0.5582], ["N", 0.9962, 0.8308, 0.5577], ["N", 0.9967, 0.3299, 0.5585], ["Ga", 0.1657, 0.6668, 0.5179], ["Ga", 0.3331, 0.9999, 0.5177], ["Ga", 0.1662, 0.1659, 0.5173], ["Ga", 0.3343, 0.4998, 0.5181], ["Ga", 0.4996, 0.8323, 0.5177], ["Ga", 0.4964, 0.3326, 0.5163], ["Ga", 0.667, 0.6662, 0.5184], ["Ga", 0.8327, 0.9994, 0.5182], ["Ga", 0.6664, 0.1637, 0.5168], ["Ga", 0.8361, 0.5034, 0.5175], ["Ga", 0.9995, 0.8327, 0.5182], ["Ga", 0.9995, 0.3333, 0.5183], ["N", 0.0, 0.5, 0.5047], ["N", 0.1667, 0.8333, 0.5047], ["N", 0.0, 0.0, 0.5047], ["N", 0.1667, 0.3333, 0.5047], ["N", 0.3333, 0.6667, 0.5047], ["N", 0.3333, 0.1667, 0.5047], ["N", 0.5, 0.5, 0.5047], ["N", 0.6667, 0.8333, 0.5047], ["N", 0.5, 0.0, 0.5047], ["N", 0.6667, 0.3333, 0.5047], ["N", 0.8333, 0.6667, 0.5047], ["N", 0.8333, 0.1667, 0.5047], ["Ga", 0.0, 0.5, 0.4649], ["Ga", 0.1667, 0.8333, 0.4649], ["Ga", 0.0, 0.0, 0.4649], ["Ga", 0.1667, 0.3333, 0.4649], ["Ga", 0.3333, 0.6667, 0.4649], ["Ga", 0.3333, 0.1667, 0.4649], ["Ga", 0.5, 0.5, 0.4649], ["Ga", 0.6667, 0.8333, 0.4649], ["Ga", 0.5, 0.0, 0.4649], ["Ga", 0.6667, 0.3333, 0.4649], ["Ga", 0.8333, 0.6667, 0.4649], ["Ga", 0.8333, 0.1667, 0.4649], ["N", 0.1667, 0.6667, 0.4518], ["N", 0.3333, 1.0, 0.4518], ["N", 0.1667, 0.1667, 0.4518], ["N", 0.3333, 0.5, 0.4518], ["N", 0.5, 0.8333, 0.4518], ["N", 0.5, 0.3333, 0.4518], ["N", 0.6667, 0.6667, 0.4518], ["N", 0.8333, 1.0, 0.4518], ["N", 0.6667, 0.1667, 0.4518], ["N", 0.8333, 0.5, 0.4518], ["N", 0.0, 0.8333, 0.4518], ["N", 1.0, 0.3333, 0.4518], ["Ga", 0.1667, 0.6667, 0.4121], ["Ga", 0.3333, 1.0, 0.4121], ["Ga", 0.1667, 0.1667, 0.4121], ["Ga", 0.3333, 0.5, 0.4121], ["Ga", 0.5, 0.8333, 0.4121], ["Ga", 0.5, 0.3333, 0.4121], ["Ga", 0.6667, 0.6667, 0.4121], ["Ga", 0.8333, 1.0, 0.4121], ["Ga", 0.6667, 0.1667, 0.4121], ["Ga", 0.8333, 0.5, 0.4121], ["Ga", 0.0, 0.8333, 0.4121], ["Ga", 1.0, 0.3333, 0.4121], ["N", 0.0, 0.5, 0.399], ["N", 0.1667, 0.8333, 0.399], ["N", 0.0, 0.0, 0.399], ["N", 0.1667, 0.3333, 0.399], ["N", 0.3333, 0.6667, 0.399], ["N", 0.3333, 0.1667, 0.399], ["N", 0.5, 0.5, 0.399], ["N", 0.6667, 0.8333, 0.399], ["N", 0.5, 0.0, 0.399], ["N", 0.6667, 0.3333, 0.399], ["N", 0.8333, 0.6667, 0.399], ["N", 0.8333, 0.1667, 0.399], ["Ga", 0.0, 0.5, 0.3592], ["Ga", 0.1667, 0.8333, 0.3592], ["Ga", 0.0, 0.0, 0.3592], ["Ga", 0.1667, 0.3333, 0.3592], ["Ga", 0.3333, 0.6667, 0.3592], ["Ga", 0.3333, 0.1667, 0.3592], ["Ga", 0.5, 0.5, 0.3592], ["Ga", 0.6667, 0.8333, 0.3592], ["Ga", 0.5, 0.0, 0.3592], ["Ga", 0.6667, 0.3333, 0.3592], ["Ga", 0.8333, 0.6667, 0.3592], ["Ga", 0.8333, 0.1667, 0.3592], ["N", 0.1667, 0.6667, 0.3462], ["N", 0.3333, 1.0, 0.3462], ["N", 0.1667, 0.1667, 0.3462], ["N", 0.3333, 0.5, 0.3462], ["N", 0.5, 0.8333, 0.3462], ["N", 0.5, 0.3333, 0.3462], ["N", 0.6667, 0.6667, 0.3462], ["N", 0.8333, 1.0, 0.3462], ["N", 0.6667, 0.1667, 0.3462], ["N", 0.8333, 0.5, 0.3462], ["N", 0.0, 0.8333, 0.3462], ["N", 1.0, 0.3333, 0.3462], ["H", 0.3333, 1.0, 0.3255], ["H", 0.1667, 0.1667, 0.3255], ["H", 0.3333, 0.5, 0.3255], ["H", 0.5, 0.8333, 0.3255], ["H", 0.6667, 0.6667, 0.3255], ["H", 0.6667, 0.1667, 0.3255], ["H", 0.8333, 0.5, 0.3255], ["H", 0.0, 0.8333, 0.3255], ["H", 1.0, 0.3333, 0.3255], ["Ga", 0.999, 0.4969, 0.0058], ["Ga", 0.1698, 0.8382, 0.0013], ["Ga", 0.9993, 0.9974, 0.0017], ["Ga", 0.1709, 0.3358, 0.999], ["Ga", 0.3366, 0.6664, 0.9996], ["Ga", 0.3352, 0.1675, 0.0078], ["Ga", 0.5047, 0.5003, 0.9982], ["Ga", 0.6726, 0.8322, 0.9995], ["Ga", 0.5075, 0.9957, 0.999], ["Ga", 0.6552, 0.317, 0.9961], ["Ga", 0.8409, 0.6709, 0.9985], ["Ga", 0.8393, 0.1677, 0.9977], ["N", 0.1675, 0.6677, 0.0124], ["N", 0.342, 0.0012, 0.0133], ["N", 0.1669, 0.1659, 0.0138], ["N", 0.338, 0.502, 0.0128], ["N", 0.503, 0.8303, 0.013], ["N", 0.5029, 0.3336, 0.0137], ["N", 0.673, 0.6651, 0.0125], ["N", 0.8356, 0.0018, 0.0134], ["N", 0.6696, 0.1628, 0.0122], ["N", 0.8271, 0.4929, 0.0103], ["N", 0.0023, 0.8323, 0.0147], ["N", 0.0038, 0.3336, 0.0138], ["Ga", 0.1682, 0.6676, 0.0532], ["Ga", 0.3352, 0.9989, 0.0536], ["Ga", 0.165, 0.1667, 0.0537], ["Ga", 0.3344, 0.5003, 0.0522], ["Ga", 0.5011, 0.8331, 0.0525], ["Ga", 0.5029, 0.336, 0.0533], ["Ga", 0.6675, 0.6668, 0.0521], ["Ga", 0.8327, 0.0003, 0.0526], ["Ga", 0.6674, 0.1664, 0.0518], ["Ga", 0.8303, 0.499, 0.0522], ["Ga", 0.9994, 0.8328, 0.0534], ["Ga", 1.0, 0.3313, 0.0533], ["N", 0.0, 0.5, 0.0658], ["N", 0.1667, 0.8333, 0.0658], ["N", 0.0, 0.0, 0.0658], ["N", 0.1667, 0.3333, 0.0658], ["N", 0.3333, 0.6667, 0.0658], ["N", 0.3333, 0.1667, 0.0658], ["N", 0.5, 0.5, 0.0658], ["N", 0.6667, 0.8333, 0.0658], ["N", 0.5, 0.0, 0.0658], ["N", 0.6667, 0.3333, 0.0658], ["N", 0.8333, 0.6667, 0.0658], ["N", 0.8333, 0.1667, 0.0658], ["Ga", 0.0, 0.5, 0.1056], ["Ga", 0.1667, 0.8333, 0.1056], ["Ga", 0.0, 0.0, 0.1056], ["Ga", 0.1667, 0.3333, 0.1056], ["Ga", 0.3333, 0.6667, 0.1056], ["Ga", 0.3333, 0.1667, 0.1056], ["Ga", 0.5, 0.5, 0.1056], ["Ga", 0.6667, 0.8333, 0.1056], ["Ga", 0.5, 0.0, 0.1056], ["Ga", 0.6667, 0.3333, 0.1056], ["Ga", 0.8333, 0.6667, 0.1056], ["Ga", 0.8333, 0.1667, 0.1056], ["N", 0.1667, 0.6667, 0.1186], ["N", 0.3333, 1.0, 0.1186], ["N", 0.1667, 0.1667, 0.1186], ["N", 0.3333, 0.5, 0.1186], ["N", 0.5, 0.8333, 0.1186], ["N", 0.5, 0.3333, 0.1186], ["N", 0.6667, 0.6667, 0.1186], ["N", 0.8333, 1.0, 0.1186], ["N", 0.6667, 0.1667, 0.1186], ["N", 0.8333, 0.5, 0.1186], ["N", 0.0, 0.8333, 0.1186], ["N", 1.0, 0.3333, 0.1186], ["Ga", 0.1667, 0.6667, 0.1584], ["Ga", 0.3333, 1.0, 0.1584], ["Ga", 0.1667, 0.1667, 0.1584], ["Ga", 0.3333, 0.5, 0.1584], ["Ga", 0.5, 0.8333, 0.1584], ["Ga", 0.5, 0.3333, 0.1584], ["Ga", 0.6667, 0.6667, 0.1584], ["Ga", 0.8333, 1.0, 0.1584], ["Ga", 0.6667, 0.1667, 0.1584], ["Ga", 0.8333, 0.5, 0.1584], ["Ga", 0.0, 0.8333, 0.1584], ["Ga", 1.0, 0.3333, 0.1584], ["N", 0.0, 0.5, 0.1714], ["N", 0.1667, 0.8333, 0.1714], ["N", 0.0, 0.0, 0.1714], ["N", 0.1667, 0.3333, 0.1714], ["N", 0.3333, 0.6667, 0.1714], ["N", 0.3333, 0.1667, 0.1714], ["N", 0.5, 0.5, 0.1714], ["N", 0.6667, 0.8333, 0.1714], ["N", 0.5, 0.0, 0.1714], ["N", 0.6667, 0.3333, 0.1714], ["N", 0.8333, 0.6667, 0.1714], ["N", 0.8333, 0.1667, 0.1714], ["Ga", 0.0, 0.5, 0.2112], ["Ga", 0.1667, 0.8333, 0.2112], ["Ga", 0.0, 0.0, 0.2112], ["Ga", 0.1667, 0.3333, 0.2112], ["Ga", 0.3333, 0.6667, 0.2112], ["Ga", 0.3333, 0.1667, 0.2112], ["Ga", 0.5, 0.5, 0.2112], ["Ga", 0.6667, 0.8333, 0.2112], ["Ga", 0.5, 0.0, 0.2112], ["Ga", 0.6667, 0.3333, 0.2112], ["Ga", 0.8333, 0.6667, 0.2112], ["Ga", 0.8333, 0.1667, 0.2112], ["N", 0.1667, 0.6667, 0.2242], ["N", 0.3333, 1.0, 0.2242], ["N", 0.1667, 0.1667, 0.2242], ["N", 0.3333, 0.5, 0.2242], ["N", 0.5, 0.8333, 0.2242], ["N", 0.5, 0.3333, 0.2242], ["N", 0.6667, 0.6667, 0.2242], ["N", 0.8333, 1.0, 0.2242], ["N", 0.6667, 0.1667, 0.2242], ["N", 0.8333, 0.5, 0.2242], ["N", 0.0, 0.8333, 0.2242], ["N", 1.0, 0.3333, 0.2242], ["H", 0.3333, 1.0, 0.245], ["H", 0.1667, 0.1667, 0.245], ["H", 0.3333, 0.5, 0.245], ["H", 0.5, 0.8333, 0.245], ["H", 0.6667, 0.6667, 0.245], ["H", 0.6667, 0.1667, 0.245], ["H", 0.8333, 0.5, 0.245], ["H", 0.0, 0.8333, 0.245], ["H", 1.0, 0.3333, 0.245], ["O", 0.4944, 0.0052, 0.7583], ["O", 0.9023, 0.7006, 0.962], ["O", 0.3683, 0.0739, 0.6855], ["O", 0.9344, 0.9625, 0.7061], ["Si", 0.49, 0.0698, 0.7892], ["O", 0.1711, 0.8373, 0.8288], ["Ca", 0.0162, 0.3472, 0.7011], ["Ca", 0.4239, 0.3613, 0.6447], ["O", 0.1633, 0.7593, 0.7527], ["O", 0.9962, 0.4265, 0.741], ["O", 0.1548, 0.2049, 0.8216], ["O", 0.5038, 0.9925, 0.6082], ["O", 0.8851, 0.6498, 0.8224], ["O", 0.6397, 0.2128, 0.7932], ["Ca", 0.8761, 0.8138, 0.8892], ["O", 0.5128, 0.4903, 0.7238], ["Ca", 0.8173, 0.9679, 0.6341], ["Ca", 0.9674, 0.6069, 0.731], ["O", 0.6517, 0.8162, 0.6079], ["O", 0.4047, 0.5557, 0.6506], ["O", 0.6967, 0.6968, 0.9178], ["O", 0.783, 0.2007, 0.7035], ["O", 0.2626, 0.1189, 0.8788], ["Ca", 0.9353, 0.0378, 0.8147], ["Si", 0.6825, 0.8251, 0.9306], ["O", 0.7014, 0.3929, 0.7262], ["O", 0.0543, 0.8886, 0.9198], ["Ca", 0.6722, 0.1285, 0.8382], ["Ca", 0.6431, 0.6418, 0.634], ["Si", 0.457, 0.4843, 0.8374], ["Si", 0.4093, 0.8171, 0.942], ["O", 0.2482, 0.6748, 0.705], ["O", 0.2917, 0.223, 0.7324], ["Ca", 0.1744, 0.4775, 0.632], ["O", 0.6932, 0.7944, 0.6687], ["O", 0.6022, 0.2663, 0.9609], ["Ca", 0.0471, 0.6916, 0.6287], ["O", 0.8842, 0.195, 0.8314], ["O", 0.3525, 0.0867, 0.7902], ["Ca", 0.3376, 0.0048, 0.6394], ["Si", 0.3257, 0.2774, 0.8895], ["O", 0.5187, 0.7905, 0.9242], ["O", 0.7974, 0.9718, 0.9165], ["O", 0.0133, 0.0257, 0.6079], ["O", 0.5124, 0.4889, 0.9622], ["O", 0.3772, 0.3955, 0.8645], ["O", 0.6323, 0.5887, 0.8394], ["O", 0.0436, 0.7224, 0.6876], ["Ca", 0.3453, 0.4917, 0.9388], ["O", 0.0101, 0.7137, 0.871], ["O", 0.2267, 0.3021, 0.9095], ["O", 0.5829, 0.264, 0.8561], ["O", 0.7283, 0.3512, 0.9052], ["Ca", 0.3359, 0.9079, 0.7183], ["O", 0.4935, 0.9645, 0.9608], ["Ca", 0.0167, 0.1535, 0.937], ["Si", 0.6432, 0.0981, 0.6267], ["Ca", 0.8403, 0.7418, 0.6886], ["Ca", 0.5157, 0.5924, 0.7837], ["O", 0.0864, 0.5756, 0.8322], ["O", 0.5446, 0.4551, 0.6058], ["Si", 0.3406, 0.3852, 0.7308], ["Ca", 0.7711, 0.245, 0.7478], ["O", 0.1635, 0.3009, 0.6072], ["O", 0.1741, 0.3326, 0.9632], ["O", 0.2597, 0.4217, 0.7078], ["Ca", 0.623, 0.2641, 0.6857], ["Si", 0.0287, 0.8572, 0.9518], ["Si", 0.5511, 0.8894, 0.753], ["O", 0.7182, 0.9787, 0.7566], ["O", 0.6096, 0.2161, 0.6371], ["O", 0.4482, 0.3761, 0.8142], ["O", 0.0396, 0.0046, 0.7767], ["O", 0.5148, 0.1, 0.9009], ["O", 0.3317, 0.6792, 0.9621], ["O", 0.0037, 0.9812, 0.9647], ["O", 0.1707, 0.168, 0.6517], ["O", 0.7464, 0.7613, 0.7963], ["O", 0.3092, 0.8427, 0.9226], ["Ca", 0.097, 0.3619, 0.836], ["O", 0.1789, 0.8908, 0.9656], ["Ca", 0.674, 0.4895, 0.9346], ["Si", 0.7801, 0.7217, 0.8256], ["O", 0.451, 0.7524, 0.7716], ["Ca", 0.2399, 0.2151, 0.7792], ["Ca", 0.4496, 0.6354, 0.6925], ["O", 0.9741, 0.4846, 0.6092], ["Ca", 0.1382, 0.8811, 0.785], ["O", 0.2588, 0.7725, 0.6556], ["Ca", 0.2105, 0.8878, 0.8882], ["Ca", 0.7285, 0.981, 0.6968], ["Ca", 0.7445, 0.4364, 0.6234], ["Ca", 0.3241, 0.7385, 0.8156], ["O", 0.6319, 0.4812, 0.7705], ["O", 0.844, 0.6697, 0.611], ["O", 0.3879, 0.5746, 0.8266], ["Ca", 0.6695, 0.4123, 0.8114], ["O", 0.1841, 0.8726, 0.607], ["O", 0.7881, 0.1462, 0.6094], ["Si", 0.657, 0.5006, 0.7384], ["O", 0.2973, 0.6491, 0.6054], ["Si", 0.5828, 0.2596, 0.8894], ["Si", 0.0371, 0.6886, 0.8398], ["Si", 0.155, 0.6696, 0.6793], ["Ca", 0.225, 0.5848, 0.7477], ["Ca", 0.3871, 0.0778, 0.9392], ["O", 0.8501, 0.853, 0.8455], ["O", 0.7845, 0.6607, 0.7317], ["Ca", 0.4592, 0.7805, 0.6335], ["O", 0.0622, 0.5101, 0.6681], ["O", 0.3035, 0.1656, 0.6087], ["Ca", 0.8599, 0.8861, 0.7513], ["O", 0.8619, 0.1899, 0.9618], ["O", 0.6455, 0.0064, 0.652], ["O", 0.4783, 0.3173, 0.9041], ["O", 0.5182, 0.8479, 0.7208], ["O", 0.6548, 0.4712, 0.6615], ["Ca", 0.3183, 0.1543, 0.8344], ["Si", 0.1577, 0.1588, 0.619], ["Ca", 0.7028, 0.1583, 0.9324], ["O", 0.6894, 0.8323, 0.9634], ["O", 0.482, 0.9662, 0.8136], ["O", 0.3163, 0.4387, 0.7604], ["Ca", 0.1715, 0.0931, 0.696]]}, "structure_after_r2scan": {"lattice_angstrom": [[9.567, 5.524, 0.0], [-9.567, 5.524, 0.0], [0.0, 0.0, 49.183]], "sites_fractional": [["Ga", 0.998, 0.4983, 0.5725], ["Ga", 0.1677, 0.837, 0.5719], ["Ga", 0.9974, 0.9985, 0.5698], ["Ga", 0.1666, 0.3314, 0.5688], ["Ga", 0.3254, 0.6631, 0.5706], ["Ga", 0.3285, 0.1627, 0.5706], ["Ga", 0.5036, 0.496, 0.5725], ["Ga", 0.6608, 0.8283, 0.5715], ["Ga", 0.4947, 0.9941, 0.5701], ["Ga", 0.6606, 0.3312, 0.5619], ["Ga", 0.8331, 0.6705, 0.5737], ["Ga", 0.8292, 0.166, 0.5717], ["N", 0.1593, 0.6658, 0.5572], ["N", 0.3343, 0.0015, 0.5572], ["N", 0.1646, 0.1637, 0.5565], ["N", 0.3361, 0.4981, 0.5581], ["N", 0.496, 0.8301, 0.5574], ["N", 0.4918, 0.3266, 0.5561], ["N", 0.6666, 0.6649, 0.558], ["N", 0.8294, 0.9996, 0.5584], ["N", 0.6632, 0.1635, 0.5572], ["N", 0.8299, 0.4999, 0.5581], ["N", 0.9977, 0.8329, 0.5579], ["N", 0.997, 0.3306, 0.5582], ["Ga", 0.1658, 0.6671, 0.5182], ["Ga", 0.333, 1.0, 0.5179], ["Ga", 0.1663, 0.166, 0.5173], ["Ga", 0.3347, 0.5006, 0.5183], ["Ga", 0.4995, 0.8322, 0.518], ["Ga", 0.4963, 0.3327, 0.5167], ["Ga", 0.6673, 0.6666, 0.5186], ["Ga", 0.8327, 0.9995, 0.5184], ["Ga", 0.6663, 0.1639, 0.5169], ["Ga", 0.8361, 0.5035, 0.5177], ["Ga", 0.9998, 0.8329, 0.5184], ["Ga", 0.9994, 0.3333, 0.5183], ["N", 0.0, 0.5, 0.5047], ["N", 0.1667, 0.8333, 0.5047], ["N", 0.0, 0.0, 0.5047], ["N", 0.1667, 0.3333, 0.5047], ["N", 0.3333, 0.6667, 0.5047], ["N", 0.3333, 0.1667, 0.5047], ["N", 0.5, 0.5, 0.5047], ["N", 0.6667, 0.8333, 0.5047], ["N", 0.5, 0.0, 0.5047], ["N", 0.6667, 0.3333, 0.5047], ["N", 0.8333, 0.6667, 0.5047], ["N", 0.8333, 0.1667, 0.5047], ["Ga", 0.0, 0.5, 0.4649], ["Ga", 0.1667, 0.8333, 0.4649], ["Ga", 0.0, 0.0, 0.4649], ["Ga", 0.1667, 0.3333, 0.4649], ["Ga", 0.3333, 0.6667, 0.4649], ["Ga", 0.3333, 0.1667, 0.4649], ["Ga", 0.5, 0.5, 0.4649], ["Ga", 0.6667, 0.8333, 0.4649], ["Ga", 0.5, 0.0, 0.4649], ["Ga", 0.6667, 0.3333, 0.4649], ["Ga", 0.8333, 0.6667, 0.4649], ["Ga", 0.8333, 0.1667, 0.4649], ["N", 0.1667, 0.6667, 0.4518], ["N", 0.3333, 1.0, 0.4518], ["N", 0.1667, 0.1667, 0.4518], ["N", 0.3333, 0.5, 0.4518], ["N", 0.5, 0.8333, 0.4518], ["N", 0.5, 0.3333, 0.4518], ["N", 0.6667, 0.6667, 0.4518], ["N", 0.8333, 1.0, 0.4518], ["N", 0.6667, 0.1667, 0.4518], ["N", 0.8333, 0.5, 0.4518], ["N", 0.0, 0.8333, 0.4518], ["N", 1.0, 0.3333, 0.4518], ["Ga", 0.1667, 0.6667, 0.4121], ["Ga", 0.3333, 1.0, 0.4121], ["Ga", 0.1667, 0.1667, 0.4121], ["Ga", 0.3333, 0.5, 0.4121], ["Ga", 0.5, 0.8333, 0.4121], ["Ga", 0.5, 0.3333, 0.4121], ["Ga", 0.6667, 0.6667, 0.4121], ["Ga", 0.8333, 1.0, 0.4121], ["Ga", 0.6667, 0.1667, 0.4121], ["Ga", 0.8333, 0.5, 0.4121], ["Ga", 0.0, 0.8333, 0.4121], ["Ga", 1.0, 0.3333, 0.4121], ["N", 0.0, 0.5, 0.399], ["N", 0.1667, 0.8333, 0.399], ["N", 0.0, 0.0, 0.399], ["N", 0.1667, 0.3333, 0.399], ["N", 0.3333, 0.6667, 0.399], ["N", 0.3333, 0.1667, 0.399], ["N", 0.5, 0.5, 0.399], ["N", 0.6667, 0.8333, 0.399], ["N", 0.5, 0.0, 0.399], ["N", 0.6667, 0.3333, 0.399], ["N", 0.8333, 0.6667, 0.399], ["N", 0.8333, 0.1667, 0.399], ["Ga", 0.0, 0.5, 0.3592], ["Ga", 0.1667, 0.8333, 0.3592], ["Ga", 0.0, 0.0, 0.3592], ["Ga", 0.1667, 0.3333, 0.3592], ["Ga", 0.3333, 0.6667, 0.3592], ["Ga", 0.3333, 0.1667, 0.3592], ["Ga", 0.5, 0.5, 0.3592], ["Ga", 0.6667, 0.8333, 0.3592], ["Ga", 0.5, 0.0, 0.3592], ["Ga", 0.6667, 0.3333, 0.3592], ["Ga", 0.8333, 0.6667, 0.3592], ["Ga", 0.8333, 0.1667, 0.3592], ["N", 0.1667, 0.6667, 0.3462], ["N", 0.3333, 1.0, 0.3462], ["N", 0.1667, 0.1667, 0.3462], ["N", 0.3333, 0.5, 0.3462], ["N", 0.5, 0.8333, 0.3462], ["N", 0.5, 0.3333, 0.3462], ["N", 0.6667, 0.6667, 0.3462], ["N", 0.8333, 1.0, 0.3462], ["N", 0.6667, 0.1667, 0.3462], ["N", 0.8333, 0.5, 0.3462], ["N", 0.0, 0.8333, 0.3462], ["N", 1.0, 0.3333, 0.3462], ["H", 0.3333, 1.0, 0.3255], ["H", 0.1667, 0.1667, 0.3255], ["H", 0.3333, 0.5, 0.3255], ["H", 0.5, 0.8333, 0.3255], ["H", 0.6667, 0.6667, 0.3255], ["H", 0.6667, 0.1667, 0.3255], ["H", 0.8333, 0.5, 0.3255], ["H", 0.0, 0.8333, 0.3255], ["H", 1.0, 0.3333, 0.3255], ["Ga", 0.9998, 0.4989, 0.0055], ["Ga", 0.1696, 0.8403, 0.0008], ["Ga", 1.0, 0.0002, 0.0014], ["Ga", 0.171, 0.3377, 0.9987], ["Ga", 0.3371, 0.6703, 0.999], ["Ga", 0.3357, 0.1697, 0.0074], ["Ga", 0.5041, 0.5028, 0.9984], ["Ga", 0.6725, 0.8345, 0.9993], ["Ga", 0.5068, 0.9985, 0.9986], ["Ga", 0.6572, 0.3217, 0.9965], ["Ga", 0.8412, 0.6736, 0.9987], ["Ga", 0.8392, 0.1697, 0.9975], ["N", 0.168, 0.6702, 0.0122], ["N", 0.3414, 0.0029, 0.0132], ["N", 0.1675, 0.1682, 0.0137], ["N", 0.3373, 0.5053, 0.0126], ["N", 0.5034, 0.8334, 0.0127], ["N", 0.503, 0.336, 0.0137], ["N", 0.6733, 0.668, 0.0125], ["N", 0.8359, 0.0036, 0.0132], ["N", 0.6694, 0.1649, 0.0121], ["N", 0.8291, 0.4967, 0.0106], ["N", 0.003, 0.8351, 0.0146], ["N", 0.0039, 0.3354, 0.0136], ["Ga", 0.1684, 0.668, 0.053], ["Ga", 0.3353, 0.9992, 0.0534], ["Ga", 0.1649, 0.167, 0.0535], ["Ga", 0.3342, 0.5009, 0.052], ["Ga", 0.5011, 0.8335, 0.0523], ["Ga", 0.5027, 0.3362, 0.0532], ["Ga", 0.6676, 0.6673, 0.052], ["Ga", 0.8328, 0.0005, 0.0524], ["Ga", 0.6673, 0.1664, 0.0517], ["Ga", 0.8305, 0.4995, 0.0522], ["Ga", 0.9994, 0.8332, 0.0533], ["Ga", 0.0, 0.3315, 0.0531], ["N", 0.0, 0.5, 0.0658], ["N", 0.1667, 0.8333, 0.0658], ["N", 0.0, 0.0, 0.0658], ["N", 0.1667, 0.3333, 0.0658], ["N", 0.3333, 0.6667, 0.0658], ["N", 0.3333, 0.1667, 0.0658], ["N", 0.5, 0.5, 0.0658], ["N", 0.6667, 0.8333, 0.0658], ["N", 0.5, 0.0, 0.0658], ["N", 0.6667, 0.3333, 0.0658], ["N", 0.8333, 0.6667, 0.0658], ["N", 0.8333, 0.1667, 0.0658], ["Ga", 0.0, 0.5, 0.1056], ["Ga", 0.1667, 0.8333, 0.1056], ["Ga", 0.0, 0.0, 0.1056], ["Ga", 0.1667, 0.3333, 0.1056], ["Ga", 0.3333, 0.6667, 0.1056], ["Ga", 0.3333, 0.1667, 0.1056], ["Ga", 0.5, 0.5, 0.1056], ["Ga", 0.6667, 0.8333, 0.1056], ["Ga", 0.5, 0.0, 0.1056], ["Ga", 0.6667, 0.3333, 0.1056], ["Ga", 0.8333, 0.6667, 0.1056], ["Ga", 0.8333, 0.1667, 0.1056], ["N", 0.1667, 0.6667, 0.1186], ["N", 0.3333, 1.0, 0.1186], ["N", 0.1667, 0.1667, 0.1186], ["N", 0.3333, 0.5, 0.1186], ["N", 0.5, 0.8333, 0.1186], ["N", 0.5, 0.3333, 0.1186], ["N", 0.6667, 0.6667, 0.1186], ["N", 0.8333, 1.0, 0.1186], ["N", 0.6667, 0.1667, 0.1186], ["N", 0.8333, 0.5, 0.1186], ["N", 0.0, 0.8333, 0.1186], ["N", 1.0, 0.3333, 0.1186], ["Ga", 0.1667, 0.6667, 0.1584], ["Ga", 0.3333, 1.0, 0.1584], ["Ga", 0.1667, 0.1667, 0.1584], ["Ga", 0.3333, 0.5, 0.1584], ["Ga", 0.5, 0.8333, 0.1584], ["Ga", 0.5, 0.3333, 0.1584], ["Ga", 0.6667, 0.6667, 0.1584], ["Ga", 0.8333, 1.0, 0.1584], ["Ga", 0.6667, 0.1667, 0.1584], ["Ga", 0.8333, 0.5, 0.1584], ["Ga", 0.0, 0.8333, 0.1584], ["Ga", 1.0, 0.3333, 0.1584], ["N", 0.0, 0.5, 0.1714], ["N", 0.1667, 0.8333, 0.1714], ["N", 0.0, 0.0, 0.1714], ["N", 0.1667, 0.3333, 0.1714], ["N", 0.3333, 0.6667, 0.1714], ["N", 0.3333, 0.1667, 0.1714], ["N", 0.5, 0.5, 0.1714], ["N", 0.6667, 0.8333, 0.1714], ["N", 0.5, 0.0, 0.1714], ["N", 0.6667, 0.3333, 0.1714], ["N", 0.8333, 0.6667, 0.1714], ["N", 0.8333, 0.1667, 0.1714], ["Ga", 0.0, 0.5, 0.2112], ["Ga", 0.1667, 0.8333, 0.2112], ["Ga", 0.0, 0.0, 0.2112], ["Ga", 0.1667, 0.3333, 0.2112], ["Ga", 0.3333, 0.6667, 0.2112], ["Ga", 0.3333, 0.1667, 0.2112], ["Ga", 0.5, 0.5, 0.2112], ["Ga", 0.6667, 0.8333, 0.2112], ["Ga", 0.5, 0.0, 0.2112], ["Ga", 0.6667, 0.3333, 0.2112], ["Ga", 0.8333, 0.6667, 0.2112], ["Ga", 0.8333, 0.1667, 0.2112], ["N", 0.1667, 0.6667, 0.2242], ["N", 0.3333, 1.0, 0.2242], ["N", 0.1667, 0.1667, 0.2242], ["N", 0.3333, 0.5, 0.2242], ["N", 0.5, 0.8333, 0.2242], ["N", 0.5, 0.3333, 0.2242], ["N", 0.6667, 0.6667, 0.2242], ["N", 0.8333, 1.0, 0.2242], ["N", 0.6667, 0.1667, 0.2242], ["N", 0.8333, 0.5, 0.2242], ["N", 0.0, 0.8333, 0.2242], ["N", 1.0, 0.3333, 0.2242], ["H", 0.3333, 1.0, 0.245], ["H", 0.1667, 0.1667, 0.245], ["H", 0.3333, 0.5, 0.245], ["H", 0.5, 0.8333, 0.245], ["H", 0.6667, 0.6667, 0.245], ["H", 0.6667, 0.1667, 0.245], ["H", 0.8333, 0.5, 0.245], ["H", 0.0, 0.8333, 0.245], ["H", 1.0, 0.3333, 0.245], ["O", 0.4897, 0.0192, 0.7589], ["O", 0.897, 0.7032, 0.9619], ["O", 0.3679, 0.096, 0.6849], ["O", 0.9483, 0.9955, 0.709], ["Si", 0.4923, 0.0841, 0.79], ["O", 0.175, 0.8474, 0.8313], ["Ca", 0.0203, 0.3644, 0.7027], ["Ca", 0.425, 0.368, 0.6455], ["O", 0.1604, 0.7762, 0.753], ["O", 0.9929, 0.4394, 0.7428], ["O", 0.1636, 0.2269, 0.8244], ["O", 0.504, 0.9947, 0.6081], ["O", 0.8914, 0.6648, 0.8211], ["O", 0.6429, 0.2273, 0.7934], ["Ca", 0.8661, 0.8111, 0.8893], ["O", 0.5126, 0.5049, 0.7241], ["Ca", 0.8213, 0.9794, 0.6342], ["Ca", 0.9624, 0.6181, 0.7324], ["O", 0.6552, 0.8199, 0.6083], ["O", 0.4106, 0.5665, 0.6517], ["O", 0.6856, 0.6961, 0.9178], ["O", 0.7873, 0.2177, 0.7034], ["O", 0.269, 0.1292, 0.8806], ["Ca", 0.9458, 0.0565, 0.8182], ["Si", 0.6804, 0.8294, 0.9305], ["O", 0.7072, 0.4149, 0.726], ["O", 0.0474, 0.8863, 0.9195], ["Ca", 0.6758, 0.1465, 0.8385], ["Ca", 0.6533, 0.6503, 0.6357], ["Si", 0.4657, 0.5014, 0.8382], ["Si", 0.4092, 0.8277, 0.9413], ["O", 0.2373, 0.6559, 0.7069], ["O", 0.309, 0.2333, 0.7367], ["Ca", 0.1774, 0.4787, 0.6328], ["O", 0.7193, 0.8177, 0.6683], ["O", 0.611, 0.2811, 0.9609], ["Ca", 0.0527, 0.6889, 0.6291], ["O", 0.8878, 0.2084, 0.8343], ["O", 0.3563, 0.1028, 0.7928], ["Ca", 0.3396, 0.0121, 0.6403], ["Si", 0.3306, 0.2895, 0.8903], ["O", 0.5204, 0.8033, 0.9237], ["O", 0.8024, 0.9709, 0.9163], ["O", 0.0146, 0.0318, 0.6076], ["O", 0.5084, 0.4942, 0.9624], ["O", 0.3883, 0.4055, 0.8649], ["O", 0.6414, 0.6028, 0.8405], ["O", 0.0569, 0.7378, 0.6904], ["Ca", 0.3435, 0.4982, 0.9388], ["O", 0.0006, 0.7108, 0.8709], ["O", 0.2278, 0.3153, 0.9088], ["O", 0.5841, 0.2816, 0.8565], ["O", 0.7356, 0.3738, 0.9052], ["Ca", 0.3229, 0.9186, 0.717], ["O", 0.4903, 0.9734, 0.9605], ["Ca", 0.0145, 0.1557, 0.9362], ["Si", 0.6425, 0.1023, 0.6265], ["Ca", 0.8703, 0.786, 0.6908], ["Ca", 0.5169, 0.6093, 0.7838], ["O", 0.0885, 0.5854, 0.8316], ["O", 0.5456, 0.4634, 0.6064], ["Si", 0.3431, 0.3899, 0.7317], ["Ca", 0.7689, 0.2589, 0.7477], ["O", 0.1664, 0.3074, 0.6064], ["O", 0.1747, 0.3327, 0.9629], ["O", 0.2553, 0.3944, 0.7056], ["Ca", 0.6225, 0.2769, 0.686], ["Si", 0.0257, 0.8584, 0.9514], ["Si", 0.5441, 0.9033, 0.7522], ["O", 0.7125, 0.9903, 0.7543], ["O", 0.6063, 0.2186, 0.6366], ["O", 0.4545, 0.3972, 0.8139], ["O", 0.0441, 0.0216, 0.7798], ["O", 0.5293, 0.1196, 0.901], ["O", 0.3317, 0.6886, 0.9614], ["O", 0.0054, 0.9854, 0.9643], ["O", 0.1669, 0.1798, 0.6513], ["O", 0.746, 0.7757, 0.7973], ["O", 0.3128, 0.855, 0.9211], ["Ca", 0.0974, 0.3771, 0.8388], ["O", 0.1751, 0.8886, 0.965], ["Ca", 0.6759, 0.4998, 0.9356], ["Si", 0.7858, 0.7355, 0.8258], ["O", 0.4493, 0.7667, 0.7713], ["Ca", 0.245, 0.2338, 0.7816], ["Ca", 0.4384, 0.6351, 0.6942], ["O", 0.9755, 0.4832, 0.609], ["Ca", 0.1439, 0.8979, 0.7868], ["O", 0.2718, 0.7854, 0.6593], ["Ca", 0.1993, 0.8892, 0.8868], ["Ca", 0.73, 0.9965, 0.6979], ["Ca", 0.7447, 0.4388, 0.6238], ["Ca", 0.3321, 0.7553, 0.8185], ["O", 0.6359, 0.5014, 0.7702], ["O", 0.8488, 0.6703, 0.611], ["O", 0.3973, 0.5937, 0.8286], ["Ca", 0.6737, 0.4297, 0.8102], ["O", 0.1869, 0.8731, 0.6077], ["O", 0.7875, 0.1511, 0.6091], ["Si", 0.6599, 0.5208, 0.7381], ["O", 0.2958, 0.6535, 0.6062], ["Si", 0.5897, 0.2785, 0.8896], ["Si", 0.0366, 0.6956, 0.8398], ["Si", 0.1584, 0.6751, 0.681], ["Ca", 0.2187, 0.6018, 0.7516], ["Ca", 0.3863, 0.085, 0.9365], ["O", 0.8603, 0.865, 0.8461], ["O", 0.7854, 0.6821, 0.7316], ["Ca", 0.4625, 0.7858, 0.6339], ["O", 0.0617, 0.5228, 0.6669], ["O", 0.3028, 0.1684, 0.6088], ["Ca", 0.8649, 0.9084, 0.7535], ["O", 0.8629, 0.1941, 0.9617], ["O", 0.6458, 0.0123, 0.652], ["O", 0.4812, 0.3283, 0.9055], ["O", 0.5066, 0.8632, 0.72], ["O", 0.6506, 0.47, 0.6612], ["Ca", 0.33, 0.1772, 0.8362], ["Si", 0.1585, 0.1655, 0.6188], ["Ca", 0.7097, 0.183, 0.9326], ["O", 0.6874, 0.837, 0.9633], ["O", 0.4882, 0.9809, 0.8141], ["O", 0.3135, 0.4539, 0.7593], ["Ca", 0.1834, 0.1351, 0.6973]]}, "definitions": "The barrier for holes is the channel's valence edge less the insulator's, and that for electrons is the insulator's conduction edge less the channel's. By our own rule, the glass's valence edge passes over one filled level for every 20 anions, which in oxides usually puts it 0.2 to 0.7 eV under the highest, and with nitrogen can put it further. Its conduction edge passes over up to as many empty levels that are spread over fewer than ten atoms.", "run_times": ["r²SCAN and HSE06 on the channel's crystal (4 atoms): 11 s on 16 vCPUs (Intel Xeon).", "melt, quench and vibrations of the glass with PET-MAD, 6 runs (115 atoms): 1,193 to 2,113 s each on 4 vCPUs (Intel Xeon).", "r²SCAN relaxation of the glass in the DFT code, 6 runs (115 atoms): 186 to 749 s each on 16 vCPUs (AMD EPYC).", "levels of the glass in the DFT code, once with HSE06 and twice with dielectric-dependent PBE0, 6 runs (115 atoms): 310 to 515 s each on 16 vCPUs (AMD EPYC).", "melt and quench of the insulator on the channel with PET-MAD, 10 runs (292 atoms): 948 to 1,615 s each on 16 vCPUs (AMD EPYC, Intel Xeon).", "r²SCAN relaxation of the stack in the DFT code, 10 runs (382 atoms): 313 to 1,161 s each on 16 vCPUs (Intel Xeon)."]}